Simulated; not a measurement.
{"property": "adsorption energy", "adsorbate": "SiCl4", "adsorbate_name": "silicon tetrachloride", "adsorbate_formula": "Cl4Si", "surface": "Ru(0001), with a full layer of H in fcc hollows", "series": ["Adsorption of the chlorosilanes on Ru(0001), with a full layer of H in fcc hollows, changing the number of Cl", "Adsorption of the methylchlorosilanes on Ru(0001), with a full layer of H in fcc hollows, changing the number of Cl", "Adsorption of the compounds SiX4 on Ru(0001), with a full layer of H in fcc hollows, changing the ligands", "Adsorption of the compounds MCl4 on Ru(0001), with a full layer of H in fcc hollows, changing the central atom M", "Adsorption of SiCl4 on Ru(0001), changing how the surface is ended"], "definition": "The energy of the slab with one adsorbate, less those of the relaxed clean slab and the free adsorbate, so that a negative one means binding. It has no zero-point, thermal or spin–orbit term.", "method": "Plane-wave PAW DFT, with a dipole correction and Gaussian smearing of 0.2 eV, extrapolated to none. r²SCAN+rVV10 relaxed the slabs at a cutoff of 570 eV with a shifted 2×2 mesh, and their energies are single points with a shifted 3×3 mesh. rev-vdW-DF2 and vdW-DF2 each relaxed the lowest structure and its references again, with no search of its own (so a looser form may be lower in it) and with the slab scaled to its own lattice, at 510 eV (570 for vdW-DF2). The free adsorbate is in a box, at Γ with 0.01 eV of smearing. The DFT code's cutoffs are the middle of a smooth edge, and its single points have its search for lower electronic states. The slab's runs have no spin.", "slab": "The slab was cut from the bulk crystal, with 4 atomic layers. The lowest 2 are held at the bulk's places. Its cell has 64 Ru and 16 H, and one adsorbate on one side, which is 0.99 per nm².", "search": "The learned potential PET-MAD with D3 and another learned potential proposed poses from 208 starts and 48 further moves. DFT took a few steps in 10 trials, and went on to relax 4. The search was for the whole molecule, and didn't look for its reactions, whose products may lie much lower. Starts were put in contact, so a barrier may lie between the gas and a structure here.", "known_errors": "This sort of face wasn't checked against measurements. On others r²SCAN+rVV10 mostly bound small adsorbates too strongly, with mean errors of 23% for atoms, radicals and CO on bare metals, 31% for other molecules there and 41% on bare conducting compounds. Against the RPA on its own structures, on Cu, Ru, Mo and TiN, r²SCAN+rVV10 bound molecules more strongly by 0.42 eV on average (44%, in 38 cases), and atoms and radicals by 0.45 eV (12%, in 17). rev-vdW-DF2 did so by 21% and 13%. In 70 random cases, two searches that were at least as thorough as this one differed by over 0.05 eV in five (by up to 1.2 eV, or about 50%), and in a sixth only one of them found a minimum with the molecule whole. So a lower structure is missed in a few per cent or more. In 25 cases, 1.3 to 2 times the area moved the energy by 0.02 eV on average (1%), and 0.19 at most. On ten metallic faces two more held layers moved CO's and O's energies by 0.06 eV on average (2%), and by 0.13 at most.", "adsorption_energy_eV": {"r²SCAN+rVV10": -0.44, "rev-vdW-DF2": -0.37, "vdW-DF2": -0.37}, "agreement": "The 3 functionals agree on the sign. They span 0.07 eV, or 16% of r²SCAN+rVV10's value.", "in_r²SCAN+rVV10": {"geometry": {"about": "A bond here is a distance within 0.4 Å of the sum of two covalent radii, or 0.3 Å with H.", "binding": "No atom of it is within bonding distance of the surface, and it has no ordinary hydrogen bond.", "pair_that_comes_nearest_to_a_bond_ang": {"adsorbate Cl to surface Ru": 3.9}, "height_of_its_lowest_Cl_over_the_outermost_Ru_ang": 3.88, "its_most_changed_bonds_free_and_adsorbed_ang": {"Si–Cl": [[2.022, 2.023], [2.022, 2.023], [2.022, 2.023], [2.022, 2.021]]}, "largest_move_in_the_slab_but_for_H_ang": {"Ru": 0.0}, "shortest_distance_to_its_periodic_images_ang": 7.48}, "parts_of_the_energy_eV": {"straining_the_slab": 0.0, "straining_the_adsorbate": 0.0, "joining_the_two_in_those_shapes": -0.44}, "rVV10's_term_within_the_whole_eV": -0.36, "bader_charges_e": {"net_on_the_adsorbate's_atoms": -0.01}, "dipole_of_the_free_adsorbate_debye": 0.0, "work_function_clean_and_covered_eV": [5.08, 4.98], "d_band_centre_of_the_clean_site_from_the_fermi_level_eV": {"Ru": -1.82}, "vibrations": {"about": "Harmonic and unscaled. The slab is fixed. Modes against the surface are rough, and those under 100 cm⁻¹ aren't listed.", "free_per_cm": [614, 611, 611, 416, 218, 218, 218, 145, 145], "adsorbed_per_cm": [616, 602, 602, 415, 218, 218, 216, 146, 146], "change_of_zero_point_energy_on_adsorption_eV": 0.01}, "structure": {"about": "In Å, from the slab's nearest atom, with z along the outward normal.", "cell_ang": [[10.788, 0.0, 0.0], [-5.394, 9.343, 0.0], [0.0, 0.0, 28.0]], "adsorbate": ["Si 0.02 -3.11 3.53", "Cl -1.63 -4.07 2.86", "Cl 1.68 -4.07 2.86", "Cl 0.02 -1.21 2.86", "Cl 0.02 -3.11 5.56"], "nearest_atoms_of_the_slab": ["H 0.00 0.00 0.00", "H 2.71 -4.69 0.00", "H -2.71 -4.69 0.00", "H -1.35 -2.35 0.01", "H 0.00 -4.69 0.01", "H 1.35 -2.35 0.01", "Ru -1.35 -3.90 -1.03", "Ru 0.00 -1.57 -1.03", "Ru 1.34 -3.90 -1.03", "H 2.69 -0.02 0.01"]}}, "as_the_other_functionals_relaxed_it": {"rev-vdW-DF2": {"lattice_longer_by_percent": 0.5, "distance_from_its_Cl_to_Ru_ang": 3.97}, "vdW-DF2": {"lattice_longer_by_percent": 3.6, "distance_from_its_Cl_to_Ru_ang": 4.06}}, "orbital_levels_from_the_vacuum_eV": {"about": "An empty level within 1.2 eV of the vacuum is left out.", "r²SCAN+rVV10": {"free_adsorbate": {"highest_filled": -8.47, "lowest_empty": -1.39}}}, "runs_below": "They are those on the slab with its adsorbate, and any that ran out of memory. The references' had like inputs, and are left out with their warnings. The first steps were stopped after six on purpose, which the DFT code can call a failure.", "run_times": ["relaxations with a learned potential, and not DFT (85 atoms): 6 s on one shared H100.", "search for poses with the learned potential PET-MAD-S 1.6.0 and D3 (85 atoms): 977 s on 16 vCPUs (AMD EPYC).", "r²SCAN+rVV10 first steps from several poses in the DFT code, 3 runs (85 atoms): 662 to 792 s each on 8 vCPUs (AMD EPYC).", "r²SCAN+rVV10 relaxation, 3 runs (85 atoms): 62 to 458 s each on 8 vCPUs (AMD EPYC, Intel Xeon).", "r²SCAN+rVV10 forces at displaced structures, for vibrations, in the DFT code (85 atoms): 2,569 s on 8 vCPUs (Intel Xeon).", "r²SCAN+rVV10 single point, 3 runs (85 atoms): 312 to 1,221 s each on 8 vCPUs (AMD EPYC, Intel Xeon).", "rev-vdW-DF2 relaxation (85 atoms): 148 s on 8 vCPUs (AMD EPYC).", "rev-vdW-DF2 single point (85 atoms): 66 s on 8 vCPUs (AMD EPYC).", "vdW-DF2 relaxation (85 atoms): 355 s on 8 vCPUs (AMD EPYC).", "vdW-DF2 single point (85 atoms): 83 s on 8 vCPUs (AMD EPYC)."]}